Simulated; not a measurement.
{"formula": "RbKNpBr6", "space_group": "P-31c", "property": "orbital make-up of the electronic states", "method": {"name": "r²SCAN+U (U = 1 eV on Np), with Löwdin's projections of the states", "program": "dft", "known_error": "We haven't tested it with a U on an f shell, and without a U another choice of orbitals often changes a share by 10 to 60% of itself, and typically moves a centre by 0.1 eV, or by 0.3 for an early metal's d and 0.7 for a metal's p."}, "notes": ["The DFT code projects the states on free atoms' orbitals, made orthogonal by Löwdin's method, and our own script averages over energy, so counts and shares are approximate.", "A shell's centre is the mean energy of the middle 80% of its filled states, over all its element's atoms, and its marks are the means around their 10% and 90% points. Its count includes its share of the bonds, so a formally empty shell has one too.", "Energies are from the valence-band top, and states are counted down to −12 eV, or −17 for Rb 4p, K 3p, Np 6d and Br 4p. A shell may have gaps between its marks, so its centre is a mean and needn't be a level. Weight in a distant band can pull a mark far out, and the centre too.", "The U lowers the filled states of the shell that it acts on and raises the empty ones, so these figures depend on its size.", "In reality the 5f states of Np are much changed by spin–orbit coupling and by correlation, which are left out, so their figures are only a rough guide.", "The shares of the highest filled and the lowest empty state are means over any states that are degenerate with them. Those within 0.3 eV can differ, since a flatter band nearby can outweigh that state.", "The rest of the states lies in shells that aren't named, such as most elements' outer s, or in no orbital, as between the atoms. Most metals' empty p shells aren't projected on, so their neighbours' counts and shares take in part of that weight.", "The d shell of Np is wide enough to take in part of the neighbours' states, so its weight in the filled states can be too high.", "These states are calculated without spin–orbit coupling, which would split Br 4p and Rb 4p.", "The remaining notes are on the crystal's structure and ground state.", "The ground state's moments on neptunium are the spins alone, without the orbital moments that spin–orbit coupling brings. The real moments on neptunium, and their order, may be quite different, or they may vanish.", "With spin–orbit coupling a gap in r²SCAN+U is usually too narrow, so it needn't be nearer the real one than the gap without.", "r²SCAN+U can choose the wrong magnetic order, or give one to a crystal that really has none."], "caution": "The crystal's structure or ground state is in some doubt; see the notes after the results.", "values": {"filled_shells": {"Rb 4p": {"electrons_per_atom": 6.0, "centre_eV": -9.23, "lower_mark_eV": -9.3, "upper_mark_eV": -9.2}, "K 3p": {"electrons_per_atom": 6.0, "centre_eV": -11.86, "lower_mark_eV": -11.9, "upper_mark_eV": -11.8}, "Np 6d": {"electrons_per_atom": 2.2, "centre_eV": null, "lower_mark_eV": null, "upper_mark_eV": -1.5}, "Np 5f": {"electrons_per_atom": 3.8, "centre_eV": -0.93, "lower_mark_eV": -1.4, "upper_mark_eV": -0.1}, "Br 4p": {"electrons_per_atom": 5.4, "centre_eV": -1.1, "lower_mark_eV": -2.1, "upper_mark_eV": -0.3}}, "shares_within_0.3_eV_of_the_valence_band_top_percent": {"Br 4p": 75, "Np 5f": 24, "the rest": 1}, "shares_within_0.3_eV_of_the_conduction_band_bottom_percent": {"Np 5f": 83, "Br 4p": 15, "the rest": 2}, "shares_of_the_highest_filled_state_percent": {"Br 4p": 75, "Np 5f": 24}, "shares_of_the_lowest_empty_state_percent": {"Np 5f": 86, "Br 4p": 12, "the rest": 2}, "other_spins_edge_below_the_valence_band_top_eV": 0.22, "other_spins_edge_above_the_conduction_band_bottom_eV": 0.79, "top_and_bottom_have_opposite_spins": false}, "structure": {"cell": {"a": 8.069, "c": 13.509}, "sites": [["Rb", "2b", 0, 0, 0], ["K", "2c", "1/3", "2/3", 0.25], ["Np", "2d", "2/3", "1/3", 0.25], ["Br", "12i", 0.048, 0.3895, 0.6315]], "relaxed_in": "r²SCAN+U (U = 1 eV on Np)", "starting_structure": "a calculated one from the Alexandria database"}, "ground_state": {"method": "r²SCAN+U", "program": "dft", "energy_above_hull_meV_per_atom": 29, "magnetic_order": "ferromagnetic", "kind_of_order_is_decided_in_this_method": false}, "notes_on_the_results": {"notes": ["Part of Np 6d lies far down, among the s bands, which pull its lower mark down to −13.4 eV, and can pull its centre too, which comes out at −3.39 eV, so neither is given as a value.", "The highest energy at which Rb 4p holds most of the states is −9.18 eV, and the next band begins 6.60 eV above that. The highest energy at which K 3p holds most of the states is −11.83 eV, and the next band begins 2.55 eV above that.", "The remaining notes are on the crystal's structure and ground state.", "The magnetic order is undecided, since the lowest states are too close to rank with confidence. The spins lie 8.1 Å or more apart and hardly couple, so they would be paramagnetic at all but the lowest temperatures.", "The gap depends on the order: in r²SCAN+U and on the same k-points, another state, with opposed spins and no net moment, has a gap that is 0.12 eV wider.", "The electrons with a U may settle in several states, and this is the lowest that a search found in this cell."]}, "run_times": {"this_property": ["r²SCAN+U single point with density of states (18 atoms, 48 k-points, 256-point k-mesh for the density of states, spin-polarised): 1.7 min on 16 vCPUs (Intel Xeon)."]}}